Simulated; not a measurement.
{"step": "Si–H + H′₂ → Si–H′ + HH′", "site": "a dangling bond on Si, backed by three N", "place": "5.1 Å into the amorphous Si₃N₄ from interface 2, the N face, (000-1), of GaN under Si₃N₄", "stack": "Si₃N₄ on the polar faces of GaN", "series": ["a molecule that takes the H off one passivated site (at H166, a dangling bond on Si, backed by three N) in a stack of Si₃N₄ on the polar faces of GaN, by the molecule", "the step X–H + H′₂ → X–H′ + HH′ (X is the site's own atom), at the dangling bonds in a stack of Si₃N₄ on the polar faces of GaN", "X–H + H′₂ → X–H′ + HH′ (X is the site's own atom), at the dangling bond that H166 leaves in a stack of Si₃N₄ on the polar faces of Al₀.₂₅Ga₀.₇₅N, and in stacks of the same bonding, by the channel's share of Al"], "model": "The clean cell has 292 atoms and is 11.5 × 11.5 Å in the plane. It repeats 12 Å of GaN and 11 Å of amorphous Si₃N₄, with no vacuum. In the plane the GaN has r²SCAN's lattice constant (a = 3.184 Å). The film is one small network of about 3.0 g/cm³, which stands in for the glass. 10% of its atoms are H, which its band edges and permittivity leave out. Interface 1 has 13 Ga–N bonds to the film. Interface 2 has seven N–Si bonds to the film, with three threefold N atoms left unbonded to it. Both faces' bonding was chosen by counting electrons, to fill every bond and to offset the crystal's polarisation. In r²SCAN the highest filled level, which lies mostly on N in the film, is 0.4 eV over the channel's valence edge. The cell has one twofold N atom, five fourfold N atoms and one fivefold Si atom. The cell is one of 48 networks that were annealed by switching bonds under a model of springs, with 21 H atoms on chosen sorts of site. The learned potential PET-MAD relaxed the lowest, and r²SCAN chose among eight for a low energy, a clean gap, a small field in the channel and a usual density. The cell was aged until 47 anneals and pushes with PET-MAD proposed nothing that r²SCAN put 0.01 eV lower. r²SCAN then relaxed its atoms and its period. A real interface has many local structures, and this is only one.", "method": "Plane-wave PAW DFT in our DFT code, with waves that fade out about a cutoff of 510 eV and end at 561, the one k-point (¼, ¼, ¼) and 0.01 eV of Gaussian smearing. A model of springs sketched routes for this step, with its possible partners and the sides from which they meet. A learned potential followed those, and proposed 4 routes. The meta-GGA r²SCAN took a single point at each one's top, and relaxed the ends of each, with all atoms free in a fixed lattice. It ran a climbing-image nudged elastic band of five inner images on 3 of them, and the one with about the lowest top is given, with a preference for the named bonds and for low ends. That path dipped under an end, so it was run again from the dip. The screened hybrid HSE06 then relaxed that route's ends and band again. The values in the double range-separated hybrid HISS are single points on HSE06's structures. The values in r²SCAN+rVV10 and the GGA RPBE are single points on r²SCAN's structures. The periodic images of each stage's fitted dipole are removed by this study's own model of layered dielectrics. Every functional's start, top and end were solved with a search for lower electronic states. This is one step at one site of one model, and another mechanism can be lower. The energies have no vibrations, tunnelling or temperature.", "known_errors": "Against 10 measured activation energies of H₂'s reaction with dangling bonds and of the H's loss, with zero-point terms, HSE06 was 0.35 eV off on average (16% of their size). That missed our marks, but beat predicting no change between like cases. The others' mean misses were: HISS 0.36 eV (17%), r²SCAN 0.39 eV (18%). At the Si and Ge of a channel, its barriers counted from H₂ in the gas were on average 0.33 eV too low (21%), and its energies to free an H atom 0.48 eV too high (18%). Some of the measured barriers count from H₂ dissolved in the oxide, which could move that first error by 0.1 eV (6%) either way. Those are all in Si, SiGe, SiC or SiO₂, and no other material's, passivant's or step's energy was checked. In 162 cases drawn at random, a wider search from another seed found a top over 0.1 eV lower in r²SCAN for 11, by up to 1.05 eV (65% of its barrier). In 124 cases, VASP's r²SCAN barrier on the same structures differed by 0.01 eV on average (0.9%).", "conventions": "The reaction energy is the end's less the start's. Each is this route's own local minimum, with the reactants or the products side by side, and their lowest form can lie well under it. Atoms keep their numbers in the clean stack, but for added ones and the site's own H, which follow those, and z runs across the layers. Each near atom is given in one periodic image, so a bond may cross the cell's edge. An IAO charge is an atom's charge in our DFT code's intrinsic atomic orbitals.", "bonds_in_HSE06": {"broken": ["Si165–H293", "H294–H295"], "formed": ["Si165–H294", "H293–H295"]}, "barrier_eV": {"HSE06": 2.69, "HISS": 3.02, "r²SCAN": 2.7, "r²SCAN+rVV10": 2.65, "RPBE": 2.38}, "reverse_barrier_eV": {"HSE06": 2.69, "HISS": 3.02, "r²SCAN": 2.7, "r²SCAN+rVV10": 2.65, "RPBE": 2.38}, "reaction_energy_eV": {"HSE06": 0.0, "HISS": 0.0, "r²SCAN": 0.0, "r²SCAN+rVV10": 0.0, "RPBE": 0.0}, "eV over the neutral passivated site alone and H₂ in the gas": {"start": {"HSE06": 0.51, "HISS": 0.43, "r²SCAN": 0.46, "r²SCAN+rVV10": 0.34, "RPBE": 0.84}, "top": {"HSE06": 3.19, "HISS": 3.46, "r²SCAN": 3.15, "r²SCAN+rVV10": 2.99, "RPBE": 3.22}, "end": {"HSE06": 0.51, "HISS": 0.43, "r²SCAN": 0.46, "r²SCAN+rVV10": 0.34, "RPBE": 0.84}}, "agreement_of_the_functionals": {"spread_of_the_barrier": "0.64 eV, or 24% of HSE06's barrier", "all_give_the_reaction_energy_one_sign": true}, "paths": {"HSE06": {"distance_along_it_angstrom": [0.0, 1.57, 2.99, 4.55, 5.96, 7.27, 8.9], "uncorrected_energy_eV": [0.0, 0.11, 2.69, 2.1, 0.6, 0.11, 0.0], "lengths_angstrom": {"Si165–H293": [1.47, 1.47, 2.24, 3.25, 3.13, 2.93, 3.1], "Si165–H294": [3.1, 2.96, 2.86, 2.22, 1.47, 1.47, 1.47], "H293–H295": [2.12, 2.4, 2.26, 1.77, 0.74, 0.74, 0.74], "H294–H295": [0.74, 0.74, 0.74, 0.76, 1.73, 2.39, 2.12]}}, "r²SCAN": {"distance_along_it_angstrom": [0.0, 1.65, 3.1, 4.51, 5.99, 7.44, 9.03], "uncorrected_energy_eV": [0.0, 0.11, 2.7, 2.14, 0.87, 0.11, 0.0], "lengths_angstrom": {"Si165–H293": [1.47, 1.47, 2.27, 3.22, 3.1, 2.93, 3.13], "Si165–H294": [3.14, 2.97, 2.87, 2.3, 1.48, 1.47, 1.47], "H293–H295": [2.14, 2.44, 2.26, 1.93, 0.74, 0.74, 0.74], "H294–H295": [0.74, 0.74, 0.74, 0.76, 1.57, 2.36, 2.14]}}}, "hydrogen's_vibrations_in_r²SCAN": {"moving_atoms_with_all_others_held": ["H293", "H294", "H295"], "harmonic_modes_per_cm": {"start": [242, 308, 433, 573, 740, 842, 899, 2268, 4392], "top": ["1333i", 226, 277, 364, 535, 839, 1191, 1317, 4408], "end": [241, 308, 425, 567, 740, 842, 899, 2268, 4396]}, "zero_point_energy_to_add_eV": {"barrier": {"H": -0.095, "D": -0.067}, "reverse_barrier": {"H": -0.095, "D": -0.067}, "reaction_energy": {"H": -0.001, "D": 0.0}}}, "rates": {"about": "Estimates as (kT/h) exp(−barrier/kT), with any zero-point term above, and with no entropy or tunnelling. They are for atoms that already lie as at that end, so the supply of a reactant isn't in them. A barrier under 0.15 eV has none, nor has a path with no top between its ends, or an end that is held or that lies over a dip. The isotope ratio is from the harmonic partition functions of the modes above. An error of 0.1 eV is a factor of 18 at 125 °C, and of 6 at 400 °C.", "forward at 125 °C": {"log10_per_second": {"HSE06": -19.9, "HISS": -24.1, "r²SCAN": -20.1, "r²SCAN+rVV10": -19.4, "RPBE": -16.0}, "spread_in_decades": 8.1, "rate_over_that_with_D_for_every_moving_H": 2.4}, "forward at 400 °C": {"log10_per_second": {"HSE06": -6.3, "HISS": -8.8, "r²SCAN": -6.4, "r²SCAN+rVV10": -6.0, "RPBE": -4.0}, "spread_in_decades": 4.8, "rate_over_that_with_D_for_every_moving_H": 1.8}, "reverse at 125 °C": {"log10_per_second": {"HSE06": -19.9, "HISS": -24.1, "r²SCAN": -20.1, "r²SCAN+rVV10": -19.4, "RPBE": -16.0}, "spread_in_decades": 8.1, "rate_over_that_with_D_for_every_moving_H": 2.4}, "reverse at 400 °C": {"log10_per_second": {"HSE06": -6.3, "HISS": -8.8, "r²SCAN": -6.4, "r²SCAN+rVV10": -6.0, "RPBE": -4.0}, "spread_in_decades": 4.8, "rate_over_that_with_D_for_every_moving_H": 1.8}}, "electrons_in_HSE06": {"gap of GaN, eV": 3.21, "start": {"iao_charges": {"H293": -0.14, "H294": -0.01, "H295": -0.01, "Si165": 1.25}}, "top": {"iao_charges": {"H293": 0.2, "H294": 0.01, "H295": -0.02, "Si165": 0.8}, "localised orbitals over the valence edge of GaN": [{"eV": 1.07, "spin": "both", "filling": 1.0, "largest_shares": {"Si165": 0.27, "H293": 0.18, "N284": 0.07, "N257": 0.07}}]}, "end": {"iao_charges": {"H293": -0.01, "H294": -0.14, "H295": -0.01, "Si165": 1.25}}}, "ends_in_HSE06": {"start": [{"atom": "H293", "bonds_angstrom": {"Si165": 1.469}}, {"atom": "H294", "bonds_angstrom": {"H295": 0.742}}, {"atom": "H295", "bonds_angstrom": {"H294": 0.742}}, {"atom": "Si165", "bonds_angstrom": {"H293": 1.469, "N287": 1.692, "N257": 1.711, "N252": 1.742}, "bond_angles_degrees": [98.6, 105.1, 107.2, 112.8, 116.4, 116.7]}], "end": [{"atom": "H293", "bonds_angstrom": {"H295": 0.742}}, {"atom": "H294", "bonds_angstrom": {"Si165": 1.469}}, {"atom": "H295", "bonds_angstrom": {"H293": 0.742}}, {"atom": "Si165", "bonds_angstrom": {"H294": 1.469, "N287": 1.692, "N257": 1.711, "N252": 1.742}, "bond_angles_degrees": [98.5, 105.1, 107.2, 112.8, 116.4, 116.8]}]}, "near_atoms_in_HSE06_angstrom": {"start": {"H295": [-0.32, -0.49, 1.02], "H294": [0.24, -0.98, 1.04], "H158": [-0.54, -1.63, -1.35], "H170": [2.05, 0.11, 0.89], "H293": [-0.29, 1.09, 2.44], "N169": [2.23, -0.67, 0.27], "N236": [-2.43, -0.18, 0.64], "N284": [-1.38, 2.62, 0.46], "Si165": [0.85, 0.98, 3.36], "H178": [-0.7, -2.97, 1.63], "Si191": [-2.58, -1.68, 1.54], "N278": [0.19, -3.64, -0.16], "N287": [2.32, 1.41, 2.64], "Si202": [-0.04, 3.57, 0.99], "N177": [-1.44, -2.69, 2.28], "N257": [1.27, -0.59, 3.89], "N239": [-3.03, 1.68, 2.66], "N247": [0.01, 3.75, 2.71], "Si189": [0.03, -0.98, 4.99], "N273": [-1.65, -0.12, 4.73], "N252": [0.42, 1.84, 4.82], "Si212": [-0.57, 3.1, 4.27], "Si233": [3.49, 1.49, 3.93]}, "top, those over 0.1 Å from the start": {"H295": [0.0, 0.0, 0.0], "H294": [-0.21, -0.19, 0.69], "H293": [-0.69, 1.6, 1.45], "N284": [-1.26, 2.47, 0.62], "Si165": [0.68, 1.01, 3.12], "Si202": [0.04, 3.62, 1.03], "N257": [1.19, -0.57, 3.76]}, "end, those over 0.1 Å from the start": {"H294": [-0.29, 1.1, 2.44], "H293": [0.23, -0.97, 1.04]}}, "other_routes_in_r²SCAN": ["Its top lies 0.41 eV under the given one's, and in it Si212–H293 also forms.", "Its top lies 0.63 eV over the given one's."], "run_times": ["r²SCAN relaxation in our DFT code (292 atoms): 60 s on 16 vCPUs (AMD EPYC).", "r²SCAN single point with a search for lower states in our DFT code (292 atoms): 124 s on 16 vCPUs (AMD EPYC).", "sketches of the reaction's routes from a model of springs: 3 s on 2 vCPUs (AMD EPYC).", "searches for saddles and their ends with a learned potential, and not DFT (294 atoms): 71 s on one shared H100.", "r²SCAN single point in our DFT code, 4 runs (294 atoms): 65 to 150 s each on 16 vCPUs (Intel Xeon 6975P-C).", "r²SCAN relaxation of a reaction's end in our DFT code, 8 runs (294 atoms): 142 to 717 s each on 16 vCPUs (Intel Xeon, Intel Xeon 6975P-C, Intel Xeon Platinum 8488C).", "r²SCAN elastic band in our DFT code, 4 runs (294 atoms): 53 to 238 s each on one H100.", "r²SCAN relaxation of a reaction's end in our DFT code, 2 runs (294 atoms): 14 to 16 s each on one H100.", "r²SCAN single point with a search for lower states in our DFT code, 3 runs (294 atoms): 12 to 13 s each on one H100.", "HSE06 relaxation in our DFT code (292 atoms): 520 s on 16 vCPUs (AMD EPYC).", "HSE06 single point with a search for lower states in our DFT code (292 atoms): 599 s on 32 vCPUs (AMD EPYC).", "HSE06 relaxation of a reaction's end in our DFT code, 2 runs (294 atoms): 16 to 19 s each on one H100.", "HSE06 elastic band in our DFT code (294 atoms): 137 s on one H100.", "HSE06 single point with a search for lower states in our DFT code, 3 runs (294 atoms): 43 to 46 s each on one H100.", "HISS single point with a search for lower states in our DFT code, 3 runs (294 atoms): 54 to 84 s each on one H100.", "HISS single point with a search for lower states in our DFT code (292 atoms): 620 s on 32 vCPUs (AMD EPYC).", "RPBE single point with a search for lower states in our DFT code, 3 runs (294 atoms): 11 to 13 s each on one H100.", "RPBE single point with a search for lower states in our DFT code (292 atoms): 113 s on 16 vCPUs (AMD EPYC).", "r²SCAN+rVV10 single point with a search for lower states in our DFT code, 3 runs (294 atoms): 12 to 14 s each on one H100.", "r²SCAN+rVV10 single point with a search for lower states in our DFT code (292 atoms): 159 s on 16 vCPUs (AMD EPYC).", "r²SCAN displacements of hydrogen in our DFT code, 3 runs (294 atoms): 497 to 523 s each on 16 vCPUs (AMD EPYC, AMD EPYC 9R45)."]}